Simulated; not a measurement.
{"formula": "ThIr2", "space_group": "Fd-3m", "property": "Mössbauer parameters", "of": {"nucleus": "193Ir"}, "method": {"name": "r²SCAN", "program": "dft", "known_error": "These runs use's own PAW data, which differ from the ground state's."}, "notes": ["Spin–orbit coupling is left out, which can move the gradients at and beside Th and Ir. In our tests it moved some heavy elements' by next to nothing, and Bi's in Bi₂Se₃ by over half."], "structure": {"origin_choice": 2, "cell": {"a": 7.676}, "sites": [["Th", "8a", 0.125, 0.125, 0.125], ["Ir", "16d", 0.5, 0.5, 0.5]], "relaxed_in": "r²SCAN", "starting_structure": "a measured one from the Crystallography Open Database"}, "values": {"sites": {"Ir": {"isomer_shift_mm_per_s": 0.89, "quadrupole_splitting_mm_per_s": -3.36, "Vzz_1e21_V_per_m2": -21.8, "asymmetry": 0, "Vzz_axis": "along ⟨111⟩"}}}, "ground_state": {"method": "r²SCAN", "program": "dft", "energy_above_hull_meV_per_atom": 7, "magnetic_order": "none"}, "notes_on_the_results": {"notes": ["The parameters are for atoms at rest. Velocities are for the γ ray of 73 keV. The splitting has the sign of eQVzz, for the ground level's tabulated quadrupole moment Q of +751 mb (Stone, IAEA, INDC(NDS)-0833, 2021).", "By Löwdin's projections in the DFT code, Ir's d orbitals hold 7.91 electrons, and dxy + dx²−y² − (dxz + dyz)/2 − dz² is +0.19, with z along the axis of Vzz. These counts move charge from anions to cations, so they compare only between sites with like neighbours, and to about 0.03 electron. A positive imbalance makes Vzz more positive, but uneven p orbitals, which aren't counted, often outweigh it.", "The isomer shift is against Ir metal, from the density at the nucleus by a straight line that is fitted to the measured shifts of 7 sites. So few sites make the known error itself unsure, and five of them are complex ions, which we calculated in salts of our own choice."]}, "run_times": {"this_property": ["r²SCAN single point with electric field gradients (6 atoms, 15×15×15 k-mesh): 47 s on 4 vCPUs (Intel Xeon).", "r²SCAN single point with electric field gradients on a coarser k-mesh as a check (6 atoms, 12×12×12 k-mesh): 14 s on 4 vCPUs (Intel Xeon).", "r²SCAN single point (6 atoms, 9×9×9 k-mesh): 8 s on 4 vCPUs (AMD EPYC).", "Together these used 4.6 vCPU-minutes."]}}